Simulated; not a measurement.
{"formula": "Ag2ZnScF7", "space_group": "Imm2", "property": "elastic stiffness", "method": {"name": "r²SCAN, from the stresses under small strains with the atoms relaxed, at 0 K", "program": "dft", "known_error": "In our tests of r²SCAN on semiconductors and insulators without moments, the bulk modulus was typically 6% from the measured one (167 crystals), and the shear modulus 4%, mostly too high (57)."}, "notes": ["The remaining notes are on the crystal's structure and ground state.", "r²SCAN puts Cu's and Ag's filled d levels too high, so such a compound's gap is typically 1 to 2 eV too narrow, and can close."], "caution": "Some of these results are doubtful; see the notes after them.", "structure": {"cell": {"a": 7.445, "b": 10.61, "c": 7.785}, "sites": [["Ag", "4c", 0.2431, 0, 0], ["Ag", "4d", 0, 0.2635, 0.2146], ["Zn", "4c", 0.2477, 0, 0.4661], ["Sc", "4d", 0, 0.2485, 0.7186], ["F", "2a", 0, 0, 0.3762], ["F", "2b", 0, 0.5, 0.0489], ["F", "4d", 0, 0.1552, 0.948], ["F", "4d", 0, 0.3474, 0.4932], ["F", "8e", 0.1979, 0.133, 0.6458], ["F", "8e", 0.1999, 0.3663, 0.7857]], "relaxed_in": "r²SCAN", "starting_structure": "a calculated one from the Materials Cloud three-dimensional crystals database, as copied in the data set Massive Atomic Diversity"}, "values": {"bulk_modulus_GPa": null, "shear_modulus_GPa": null, "young_modulus_GPa": null, "poisson_ratio": null, "elastically_stable": null, "elastic_constants_GPa": null, "density_g_per_cm3": 4.96}, "ground_state": {"method": "r²SCAN", "program": "dft", "energy_above_hull_meV_per_atom": 12, "magnetic_order": "none"}, "notes_on_the_results": {"notes": ["A strain of about 1% moves atoms by up to 0.25 Å, too far for the stresses to be taken as linear in it, so there are no reliable elastic constants. The crystal is very soft along that motion, or unstable. Atoms of the site F5, counting that element's sites in the structure's order, move furthest, one of them roughly along [01−1], under the strain ε₃ = −1%, ε₆ = +1.5% (x along a and y in the plane of a and b).", "A linear fit to the stresses all the same gives, in GPa, C₁₁ = 125, C₁₂ = 66.2, C₁₃ = 47.9, C₂₂ = 99.8, C₂₃ = 49.3, C₃₃ = 73.3, C₄₄ = 23.3, C₅₅ = 20.5, C₆₆ = 12.4 (atoms relaxed under strains of about 1%, x along a and y in the plane of a and b). Hill's mean of those gives a bulk modulus of 66.6 GPa and a shear modulus of 19.4 GPa. These numbers may be far off, and don't count as results."]}, "run_times": {"this_property": ["r²SCAN relaxation in a fixed cell for the elastic constants, 6 runs (22 atoms, 4×4×4 k-mesh): from 25 s (5 steps) to 58 s (9 steps) on 16 vCPUs (AMD EPYC), summing to 3.9 min."]}}